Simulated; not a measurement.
{"property": "XPS core-level shifts at a defect", "host": "4H-SiC", "formula": "SiC", "space_group": "P6_3mc", "defect": "P on a site of C next to Sc on a site of Si", "symbol": "P_C–Sc_Si(0)", "charge": 0, "series": ["Core-level shifts of P in 4H-SiC", "Core-level shifts of Sc in 4H-SiC", "Core-level shifts of the host's atoms around a guest on a site of C next to Sc on a site of Si in 4H-SiC"], "method": "Every value is calculated by DFT, and not measured, in the plane-wave PAW program VASP 6.6.1. The cell has 160 sites, on a lattice from r²SCAN in our DFT code, with one mean-value k-point, a cutoff of 410 eV and the PAW files C, P_GW, Sc_sv and Si_GW. The start is the lowest state of this charge in an earlier search of many sites, shapes and spins, in r²SCAN and HSE06. Its relaxation is in the meta-GGA r²SCAN, as a closed shell. That state's bonds, charges and core levels are used to choose at most three atoms, within 5.5 Å of the defect. On that structure, r²SCAN, the screened hybrid HSE06 and the GGA PBEsol give each one's binding energy as the difference of two total energies (ΔSCF), without and with a whole core hole. Its electron leaves the cell, the valence electrons relax, and the atoms and the other core electrons are held. The hole has no spin, and there is no spin–orbit coupling. Such an energy holds a constant of the PAW file, so only its shift is given, from a reference in the same supercell. Our own code aligns each cell with the perfect one by its far atoms' core levels, and takes out the potential of a charged defect's images, as Kumagai and Oba's point charges (Phys. Rev. B 89, 195205) in the crystal's calculated static permittivity. Bader charges are from critic2, with the smooth valence density summed in the whole density's basins, so they can differ from all-electron ones. The warm-ups start from neutral atoms' density, which in a charged cell draws a harmless warning from VASP's mixer (BRMIX).", "definitions": "A positive shift is to a higher binding energy. It's that between two peaks of one sample, with one Fermi level, in the limit of few defects. A defect that moves the Fermi level also moves all the peaks together, which isn't counted. A charged defect's own potential is counted, with no screening by free carriers or by a nearby defect of the other sign. The initial-state part is from the Kohn–Sham core level in the ground state, and the screening part is the rest, which is negative where the electrons screen the hole better than at the reference. The final state is the one that an SCF with a closed shell reached, and there are no satellites, widths or intensities. Few atoms lie beside a dilute defect, so a shift doesn't show that its peak could be seen. A small v is a vacancy.", "lab_check": "This method missed its lab check, whose mark was a mean miss of 25%. On 36 shifts of a host's atom with one or two known bonds changed, r²SCAN's mean miss was 0.63 eV, or 56% of the measured shifts' mean size (59% in HSE06 and 52% in PBEsol). Of the 34 that were measured at 0.3 eV or more, it gave 33 the right sign and 1 almost no shift, but it gave the smaller shift of Si–H in silicon the wrong sign. All are lines of O, C, Si, Ge or As, so no metal's line was checked, and none was measured at a lone defect in a bulk crystal. They are of the same bond at a surface, at an interface or in a film, where its strain, screening and charge differ. Our shift was too large in 13 of the 14 where our defect was charged (mostly O–H), and too small in 15 of the 22 where it was neutral. On 6 shifts between two forms of a guest, mostly in heavily doped or implanted samples, r²SCAN's mean miss was 2.55 eV (89%), with every sign right. Most of that miss is from two shifts in SiO₂ between forms of opposite charge, which it made about 2.5 times too large.", "known_error": "In our tests in r²SCAN, a cell about twice as large moved 35 shifts at 16 charged defects by a mean 0.02 eV (1.5% of their mean size) and at most 0.08, and 12 shifts at 6 neutral ones by a mean 0.04 eV (6%) and at most 0.15, at a deep defect in silicon. A cutoff of 600 eV with harder PAW files for the light elements moved 20 shifts by a mean 0.01 eV (0.7%). Like atoms' core levels in the perfect cells differ by up to 0.04 eV, and mostly by under 0.01, so a shift of under 0.1 eV means little. Searching 61 defects again, with three times the random moves, found a lower state at 7 of their 183 stable charges (4%).", "notes": ["In our tests on a few gas molecules, the frozen core of this PAW file for P made P 2p shifts about 8% larger than all-electron ΔSCF's in PySCF."], "lines": [{"line": "P 2p", "atom": "P1", "which": "the defect's own P", "neighbours_in_r²SCAN": "3 Si at 2.14 Å and 1 Sc at 2.43 Å", "Bader_charge_in_r²SCAN_e": -1.89, "against": "the line of P_Si(+1) in the same crystal", "shift_eV": {"r²SCAN": -4.03, "HSE06": -4.07, "PBEsol": -3.76}, "agreement_between_methods": "The three methods agree on the sign. They span 0.31 eV, or 8% of their mean size.", "parts_in_r²SCAN_eV": {"initial_state": -3.91, "screening": -0.12}, "alignment_and_images_included_in_r²SCAN_eV": -0.28, "reference_sites_in_r²SCAN": [{"neighbours": "4 C at 1.82 Å", "Bader_charge_e": 2.33}]}, {"line": "Sc 2p", "atom": "Sc2", "which": "the defect's own Sc", "neighbours_in_r²SCAN": "4 C at 2.08 to 2.38 Å, 1 P at 2.43 Å and 3 Si at 2.68 Å", "Bader_charge_in_r²SCAN_e": 1.63, "against": "the line of Sc_Si(-1) in the same crystal", "shift_eV": {"r²SCAN": 0.0, "HSE06": 0.0, "PBEsol": -0.02}, "agreement_between_methods": "The three methods agree that it's within 0.1 eV of zero. They span 0.02 eV.", "parts_in_r²SCAN_eV": {"initial_state": 0.03, "screening": -0.03}, "alignment_and_images_included_in_r²SCAN_eV": 0.39, "reference_sites_in_r²SCAN": [{"neighbours": "4 C at 2.11 to 2.14 Å", "Bader_charge_e": 1.7}]}, {"line": "C 1s", "atom": "C3", "which": "the C whose bonds the defect changes most, or one of several such, which is on or near a site of its own, 2.1 Å from the nearest part of the defect", "neighbours_in_r²SCAN": "3 Si at 1.82 to 1.84 Å and 1 Sc at 2.08 Å", "Bader_charge_in_r²SCAN_e": -2.62, "against": "the line of C on the same kind of site in the perfect crystal", "shift_eV": {"r²SCAN": -1.1, "HSE06": -1.12, "PBEsol": -1.03}, "shift_from_the_mean_line_of_all_its_sites_eV": {"r²SCAN": -1.13, "HSE06": -1.14, "PBEsol": -1.05}, "agreement_between_methods": "The three methods agree on the sign. They span 0.09 eV, or 8% of their mean size.", "parts_in_r²SCAN_eV": {"initial_state": -1.01, "screening": -0.09}, "alignment_and_images_included_in_r²SCAN_eV": 0.05, "reference_sites_in_r²SCAN": [{"is_this_atom's": true, "share": 0.5, "neighbours": "4 Si at 1.88 to 1.90 Å", "Bader_charge_e": -2.73, "shift_from_the_mean_eV": -0.03}, {"share": 0.5, "neighbours": "4 Si at 1.89 Å", "Bader_charge_e": -2.73, "shift_from_the_mean_eV": 0.03}]}], "structure_in_r²SCAN": {"shape": "One P lies on a 4-fold site of C, with 3 Si at 2.14 Å and 1 Sc at 2.43 Å. One Sc lies 0.67 Å from a 4-fold site of Si, with 4 C at 2.08 to 2.38 Å, 1 P at 2.43 Å and 3 Si at 2.68 Å. Those two atoms are 2.43 Å apart. The site of C that holds P is of kind 2 of 2, which has 4 Si at 1.89 Å in the perfect crystal. The site of Si that holds Sc is of kind 1 of 2, which has 4 C at 1.88 to 1.89 Å in the perfect crystal.", "largest_force_eV_per_Å": 0.02, "triplet_above_the_closed_shell_at_this_structure_and_k_point_eV": 2.61, "nearest_and_most_shifted_atoms": {"columns": "atom, x, y and z (Å from the defect's middle), Bader charge (e), and initial-state shift (eV; C 1s, P 2p, Sc 2p and Si 2p) from its own site in the perfect crystal, or for one of the defect's own atoms from its reference", "rows": ["P1 -0.002 0.000 1.215 -1.89 -3.91", "Sc2 0.002 0.000 -1.215 +1.63 +0.03", "C3 -0.007 -2.078 -1.266 -2.62 -1.01", "C4 -1.804 1.030 -1.267 -2.62 -1.00", "C5 1.811 1.044 -1.266 -2.62 -1.00", "Si6 0.000 1.980 2.024 +2.66 +0.00", "Si7 1.716 -0.985 2.026 +2.65 +0.01", "Si8 -1.721 -0.993 2.022 +2.65 +0.03", "C9 -0.001 0.001 -3.595 -2.65 +0.75", "Si10 -0.003 -1.909 -3.100 +2.71 -0.07", "Si11 1.656 0.956 -3.098 +2.70 -0.07", "Si12 -1.656 0.949 -3.100 +2.71 -0.08", "C13 1.564 -2.709 1.339 -2.74 +0.05", "C14 -1.569 2.709 1.338 -2.74 +0.05", "C15 -1.571 -2.719 1.334 -2.73 +0.07", "C16 1.571 2.716 1.340 -2.73 +0.07", "Si17 -0.002 -0.001 4.466 +2.72 +0.24", "Si18 -0.001 0.003 -5.540 +2.71 +0.32", "C19 1.562 -4.476 -1.170 -2.74 -0.23", "C20 -3.098 3.588 -1.169 -2.74 -0.22"]}, "references": {"P_Si(+1)": "One P lies on a 4-fold site of Si, with 4 C at 1.82 Å. The site of Si that holds P is of kind 1 of 2, which has 4 C at 1.88 to 1.89 Å in the perfect crystal.", "Sc_Si(-1)": "One Sc lies on a 4-fold site of Si, with 4 C at 2.11 to 2.14 Å. The site of Si that holds Sc is of kind 1 of 2, which has 4 C at 1.88 to 1.89 Å in the perfect crystal."}, "primitive_cell_Å": ["3.0779 0.0000 0.0000", "-1.5390 2.6655 0.0000", "0.0000 0.0000 10.0772"], "supercell_matrix": [[0, 4, 0], [2, -1, -1], [-5, -2, 0]], "nearest_image_Å": 12.3}, "run_times": ["r²SCAN relaxation in VASP, with core levels and a triplet's single point, 3 runs (160 atoms): 224 to 501 s each on 16 vCPUs (AMD EPYC, Intel Xeon).", "r²SCAN relaxation of the perfect cell in VASP, with core levels and Bader charges (160 atoms): 369 s on 16 vCPUs (AMD EPYC).", "r²SCAN single point in VASP, and its Bader charges in critic2, 4 runs (160 atoms): 177 to 301 s each on 16 vCPUs (AMD EPYC).", "r²SCAN single points without a core hole and with each, in VASP, from a semilocal warm-up, 4 runs (160 atoms): 296 to 1,262 s each on 16 vCPUs (AMD EPYC).", "HSE06 single point without a core hole, in VASP, from a semilocal warm-up, 4 runs (160 atoms): 411 to 651 s each on 16 vCPUs (AMD EPYC).", "HSE06 single point with a core hole, in VASP, from a semilocal warm-up, 7 runs (160 atoms): 544 to 755 s each on 16 vCPUs (AMD EPYC).", "PBEsol single points without a core hole and with each, in VASP, from a semilocal warm-up, 4 runs (160 atoms): 174 to 517 s each on 16 vCPUs (AMD EPYC).", "PBEsol single point without a core hole, in VASP, from a semilocal warm-up (160 atoms): 72 s on 16 vCPUs (AMD EPYC)."]}